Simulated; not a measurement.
{"formula": "IrPdB", "space_group": "P2_1/m", "property": "optical response and colour of a metal", "method": {"name": "r²SCAN", "program": "dft", "known_error": "In our tests on 21 metals, its reflectance near 633 nm missed the measured one by 4 percentage points in the median, but by 19 to 28 in copper, TiN and AuAl₂, and in an earlier test by 38 in VN."}, "notes": ["The spectrum is that of independent particles, without local fields or spin–orbit coupling. The free electrons' damping isn't calculated, but taken as 0.1 eV. The transitions between bands are smeared by 0.1 eV, and their lifetimes, which would smooth peaks and dips, are left out.", "A reflectance is a flat surface's at normal incidence, and the colour is that of its mirror reflection in daylight. They and ε are means over polarisations. The film is free-standing and has that mean ε, and the sunlight is AM1.5G. The sphere is far smaller than the wavelength, and a value for a range is a mean over photon energy.", "The lowest plasmon is taken as the first energy at which ε₁ rises through zero with an ε₂ under 2, or under 5 if that zero is sharp. The strongest peak of energy loss can lie far higher. Over 8 eV ε₁ often grazes zero, so the plasmon can be many eV wide, and another zero could have counted. Its energy hasn't been tested against measurement."], "values": {"unscreened_plasma_energy_of_free_electrons_eV": 5.1, "least_unscreened_plasma_energy_over_polarisations_eV": 4.46, "polarisation_of_plasmon_and_onset": "in the direction in which the crystal conducts best", "lowest_plasmon_eV": 21.1, "interband_onset_eV": null, "reflectance_percent": {"450 nm": 45, "550 nm": 51, "633 nm": 54, "650 nm": 55}, "permittivity_at_633_nm": {"ε1": -2.4, "ε2": 18}, "interband_ε2": {"0.5 eV": 40, "0.75 eV": 36, "1 eV": 28, "1.25 eV": 26, "1.5 eV": 22, "2 eV": 17, "3 eV": 12, "5 eV": 8.8}, "plasmonic_quality_−ε1/ε2_at_633_nm": 0.14, "colour_CIELAB": {"L*": 77, "a*": 0, "b*": 6, "C*": 6}, "sunlight_absorbed_by_an_opaque_piece_percent": 42, "daylight_through_a_10_nm_film_percent": 28, "width_of_hyperbolic_range_eV": 0.0, "absorption_of_a_small_sphere_in_water_um2_per_um3": {"400 to 700 nm": 17, "700 to 1350 nm": 5.6}, "mean_interband_ε2_from_800_to_2500_nm": 30}, "structure": {"cell": {"a": 4.074, "b": 3.6, "c": 5.501, "beta": 111.14}, "sites": [["Ir", "2e", 0.2352, 0.25, 0.4659], ["Pd", "2e", 0.231, 0.25, 0.9549], ["B", "2e", 0.6658, 0.25, 0.313]], "relaxed_in": "r²SCAN", "starting_structure": "a calculated one from the Alexandria database"}, "ground_state": {"method": "r²SCAN", "program": "dft", "energy_above_hull_meV_per_atom": 29, "magnetic_order": "none"}, "notes_on_the_results": {"notes": ["The free electrons' plasma energy is 5.10 eV (5.8 at 10° from c, 4.9 along b and 4.5 at 32° from a). The plasmon is given for light polarised in the direction in which the crystal conducts best. That polarisation's ε₁ first rises through zero at 2.35 eV, but with an ε₂ of 13 that is too damped to count as a plasmon. The lowest zero that is sharp, or has little loss, is the plasmon at 21.10 eV.", "For light polarised in the direction in which the crystal conducts best, the ε₂ of the transitions between bands is already over 1 at 0.3 eV, the lowest energy that is looked at, so no onset is given. A clear window, in which it stays under 1 just above the plasmon, is looked for only where the plasmon lies under 5 eV.", "At 633 nm, by axis, ε is −9.6 + 20i at 39° from c, −0.86 + 16i at 18° from a and 3.2 + 17i along b. Depending on the polarisation, the reflectance runs from 48 to 63%, a contrast of 15 points.", "The absorption of a small sphere of it in water has no strong, clear peak between 0.5 and 5 eV, but rises to 46 μm² per μm³ by 5 eV. The sphere's plasmon needs ε₁ near −3.5 and a small ε₂.", "From 1.00 eV to 2.97 eV, ε₁ is negative for one polarisation and positive for another, and that is the widest of several such stretches. But to count as hyperbolic it has to be larger in size than ε₂ in both, and no such range is 0.05 eV wide. Within that stretch it comes nearest at 2.08 eV, where ε is −7.5 + 18i at 46° from c and 4.6 + 17i along b.", "The remaining notes are on the crystal's structure and ground state.", "The crystal lies 29 meV per atom above another structure of this formula, a measured one (COD 1511191) in space group Fdd2."]}, "run_times": {"this_property": ["r²SCAN single point with independent-particle optics (6 atoms, 756 k-points, 378-point k-mesh for the optics, 85 bands, k·p interpolation between the k-points): 2.2 min on 4 vCPUs (Intel Xeon)."]}}